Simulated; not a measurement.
{"formula": "Li2IrO3", "space_group": "P-1", "property": "orbital make-up of the electronic states", "method": {"name": "r²SCAN, with Löwdin's projections of the states", "program": "our DFT code", "known_error": "In our tests on 61 crystals, our DFT code and VASP agreed within 0.05 eV on a centre and 1 point on a share nine times in ten, but another choice of orbitals often changes a share by 10 to 60% of itself, and typically moves a centre by 0.1 eV, or by 0.3 for an early metal's d and 0.7 for a metal's p."}, "notes": ["Our DFT code projects the states on free atoms' orbitals, made orthogonal by Löwdin's method, and our own script averages over energy, so counts and shares are approximate.", "A shell's centre is the mean energy of the middle 80% of its filled states, over all its element's atoms, and its marks are the means around their 10% and 90% points. Its count includes its share of the bonds, so a formally empty shell has one too.", "What a shell has below the lowest energy that is counted, as in the 2s bands of N, O and F, is left out, so its count can be short.", "Energies are from the valence-band top, and states are counted down to −12 eV. A shell may have gaps between its marks, so its centre is a mean and needn't be a level. Weight in a distant band can pull a mark far out, and the centre too.", "The shares of the highest filled and the lowest empty state are means over any states that are degenerate with them. Those within 0.3 eV can differ, since a flatter band nearby can outweigh that state.", "The rest of the states lies in shells that aren't named, such as most elements' outer s, or in no orbital, as between the atoms. Most metals' empty p shells aren't projected on, so their neighbours' counts and shares take in part of that weight.", "These states are calculated without spin–orbit coupling, which would split Ir 5d."], "caution": "The crystal's structure or ground state is in some doubt; see the notes after the results.", "structure": {"cell": {"a": 4.952, "b": 4.963, "c": 5.068, "alpha": 81.32, "beta": 71.82, "gamma": 64.43}, "sites": [["Li", "1a", 0, 0, 0], ["Li", "1f", 0.5, 0, 0.5], ["Li", "2i", 0.1515, 0.6838, 0.5028], ["Ir", "2i", 0.3464, 0.346, 0.998], ["O", "2i", 0.0729, 0.3467, 0.7792], ["O", "2i", 0.2692, 0.0051, 0.2212], ["O", "2i", 0.4084, 0.6799, 0.74]], "relaxed_in": "r²SCAN", "starting_structure": "a calculated one from the Open Quantum Materials Database"}, "values": {"filled_shells": {"Ir 5d": {"electrons_per_atom": 6.8, "centre_eV": -3.91, "lower_mark_eV": -7.3, "upper_mark_eV": -0.5}, "O 2p": {"electrons_per_atom": 5.0, "centre_eV": -4.44, "lower_mark_eV": -7.1, "upper_mark_eV": -1.6}}, "shares_within_0.3_eV_of_the_valence_band_top_percent": {"Ir 5d": 55, "O 2p": 42, "the rest": 2}, "shares_within_0.3_eV_of_the_conduction_band_bottom_percent": {"Ir 5d": 66, "O 2p": 32, "the rest": 3}, "shares_of_the_highest_filled_state_percent": {"Ir 5d": 52, "O 2p": 46, "the rest": 2}, "shares_of_the_lowest_empty_state_percent": {"Ir 5d": 67, "O 2p": 30, "the rest": 3}}, "ground_state": {"method": "r²SCAN", "program": "our DFT code", "energy_above_hull_meV_per_atom": 0, "magnetic_order": "none"}, "notes_on_the_results": {"notes": ["The remaining notes are on the crystal's structure and ground state.", "The crystal's relaxation began in space group C2/m with 12 atoms in the primitive cell, and didn't keep that symmetry.", "In our tests on compounds of Rh, Ir, Pd, Pt or Au with oxygen or a halogen, so narrow a gap in r²SCAN was typically 45 to 65% narrower than HSE06's, which may itself be too wide."]}, "run_times": {"this_property": ["Our DFT code, r²SCAN single point with density of states (12 atoms, 294 k-points, 2,028-point k-mesh for the density of states): 2.2 min on 4 vCPUs (Intel Xeon)."]}}